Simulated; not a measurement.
{"formula": "MgNi3Si2", "space_group": "P6_3/mmc", "property": "Bader charges", "method": {"name": "r²SCAN, with Bader's analysis of the density", "program": "our DFT code", "known_error": "In our tests on over 100 crystals, our DFT code's and VASP's mean charges of an element differed by 0.01 e in the median, and by about 0.3 e at most, in perchlorates, where our DFT code's match a calculation with all the electrons."}, "notes": ["Sites are numbered by element in the order of the structure's list, and are given only where an element's atoms differ by 0.05 e or more.", "A Bader charge is not an oxidation state: in a salt it's usually smaller, and in an alloy it also counts how the atoms share the space.", "Our own script averages the atoms' charges, and gives any maximum of the density on a bond between two like atoms of a non-metal or metalloid to those atoms.", "Electrons between the atoms, as in an electride, count as an atom's unless the density has a maximum there."], "values": {"mean_charges_e": {"Mg": 1.64, "Ni": -0.71, "Si": 0.25}, "charges_of_unlike_sites_e": {"Ni1": -0.23, "Ni2": -0.96}, "mean_basin_volumes_Å3": {"Mg": 5.3, "Ni": 13.8, "Si": 13.3}}, "structure": {"cell": {"a": 3.904, "c": 11.132}, "sites": [["Mg", "2b", 0, 0, 0.25], ["Ni", "2a", 0, 0, 0], ["Ni", "4f", "1/3", "2/3", 0.12], ["Si", "4f", "1/3", "2/3", 0.5885]], "relaxed_in": "r²SCAN", "starting_structure": "a calculated one from the Alexandria database"}, "ground_state": {"method": "r²SCAN", "program": "our DFT code", "energy_above_hull_meV_per_atom": 24, "magnetic_order": "none"}, "run_times": {"this_property": ["Our DFT code, r²SCAN single point with Bader charges (12 atoms, 845 k-points): 33 s on 4 vCPUs (AMD EPYC)."]}}